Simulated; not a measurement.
{"formula": "LaZn2Al2", "space_group": "I4/mmm", "property": "relaxed structure and formation energy", "method": {"name": "r²SCAN", "program": "dft", "known_error": "On alloys and other crystals with few anions or none in our tests, it missed measured formation enthalpies by 0.05 eV per atom and volumes by 1.5% on average."}, "notes": ["A learned potential took the relaxation's first steps, and DFT finished it. No distortion of lower symmetry was looked for, except any that an order of spins or orbitals brings, so the crystal may be unstable against one.", "The hull is built from a list of measured and predicted phases of these elements, in the same method. Most of those were relaxed by a learned potential and then loosely by DFT, which in a few left the potential's cell as it was.", "The states at the Fermi level are averaged over about 0.1 eV.", "The formation energy is relative to double hcp La, hcp Zn and fcc Al.", "Our list of phases has no other structure of this formula, so none was compared."], "structure": {"cell": {"a": 4.244, "c": 10.961}, "sites": [["La", "2a", 0, 0, 0], ["Zn", "4e", 0, 0, 0.3866], ["Al", "4d", 0, 0.5, 0.25]], "relaxed_in": "r²SCAN", "before_relaxation": {"source": "a measured one from the Crystallography Open Database", "space_group": "I4/mmm", "cell": {"a": 4.292, "c": 11.015}, "sites": [["La", "2a", 0, 0, 0], ["Zn", "4e", 0, 0, 0.378], ["Al", "4d", 0, 0.5, 0.25]]}}, "values": {"formation_energy_eV_per_atom": -0.507, "energy_above_hull_meV_per_atom": 0, "cohesive_energy_eV_per_atom": 3.32, "band_gap_eV": 0.0, "states_at_fermi_level_per_eV_per_atom": 0.3, "unenhanced_sommerfeld_coefficient_mJ_per_K2_per_mol_of_atoms": 0.7, "density_g_per_cm3": 5.44, "volume_Å3_per_atom": 19.75, "magnetic_order": "none", "dimensions_of_bonding": 3, "is_polar": false, "nearest_neighbours_Å": {"Zn–Zn": 2.49, "Zn–Al": 2.6, "La–Zn": 3.25}, "neighbours": {"La": "8 Zn at 3.25 Å and 8 Al at 3.47 Å", "Zn": "1 Zn at 2.49 Å, 4 Al at 2.60 Å and 4 La at 3.25 Å", "Al": "4 Zn at 2.60 Å, 4 Al at 3.00 Å and 4 La at 3.47 Å [distorted cuboctahedron]"}, "lowest_mixture_of_other_formulas": [{"formula": "La2Zn5Al3", "space_group": "Ibam", "share_of_atoms": 0.5, "formation_energy_eV_per_atom": -0.456, "structure_is_from": "Alexandria"}, {"formula": "La2Zn3Al5", "space_group": "Ibam", "share_of_atoms": 0.5, "formation_energy_eV_per_atom": -0.487, "structure_is_from": "Alexandria"}], "energy_above_that_mixture_meV_per_atom": -36}, "measured": ["Measured at an unlisted temperature: a = 4.292 Å and c = 11.015 Å (Doklady Akademii Nauk Tadzhikskoi SSR 33, 173, 1990; COD 1523892). The relaxed volume is 2.7% smaller. In the measured cell, the relaxed fractional coordinates put every atom within 0.10 Å of its measured place.", "Measured: volume 20.29 Å³/atom (diffraction)."], "notes_on_the_results": {"notes": ["The relaxed crystal is itself among the listed phases, one from the Materials Project, and the Materials Project or the COD lists a sample in its space group.", "No lower state came from starting with parallel or opposed spins."]}, "run_times": {"relaxation_and_ground_state": ["r²SCAN single point, 10 runs: from 4 s (5 atoms, 400 k-points, light settings) to 47 s (10 atoms, 200 k-points, spin-polarised, light settings) on 4 vCPUs (Intel Xeon), summing to 2.6 min.", "r²SCAN single point (10 atoms, 288 k-points, spin-polarised, light settings): 21 s on 16 vCPUs (Intel Xeon).", "r²SCAN relaxation (5 atoms, 400 k-points, 5 steps): 19 s on 4 vCPUs (Intel Xeon).", "r²SCAN single point with band energies (5 atoms, 512 k-points, bands at 187 k-points): 12 s on 4 vCPUs (Intel Xeon).", "Together these used 18 vCPU-minutes."]}}